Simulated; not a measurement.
{"material": "amorphous SiO₂/largely crystalline HfO₂ with an oxide layer of 75% Pm and 25% Mg", "family": "dipole layers between amorphous silica and largely crystalline hafnia", "design": {"dopant": "Pm", "codopant": "Mg", "share": 25}, "added_cations_1e14_per_cm2": {"Mg": 1.81, "Pm": 5.44}, "method": "Learned potentials made this structure. NEP89 quenched the two films, and PET-MAD relaxed them, and then, with every mass set to 25 u, melted the middle of the stack at 5000 K, held it at 3200 K for 4.5 ps, cooled it to 1400 K in 9 ps and then to 100 K, and relaxed it. r²SCAN in our DFT code at 500 eV (PAW, Γ point, dipole correction) then relaxed it for up to 12 steps, towards 0.12 eV/Å. Atoms tagged 0 stayed where the potentials put them, and those tagged 2 moved as one body. The undoped stacks' and crystalline oxides' values were calculated beforehand in our DFT code, with the same PAW files. A threshold shift is the vacuum step of a blank, which is the same stack with a layer of HfO₂, less this stack's. The learned potential is poor for open 4f shells, so it melted La in place of Pm, and only the DFT relaxation tells the two apart. There Pm is trivalent, with its 4f electrons held in the core, so their levels are left out of the gap.", "check_against_measurements": "This method missed its check: for six elements, differences between mean shifts were 0.32 V off, where 0.25 was allowed and predicting no change gives 0.44. That supports a large change's direction, and not its size. The other quantities are unchecked. No measured shift was compared for Pm.", "limits": "There is no silicon channel, gate metal or fixed charge, and the layer was put at the interface by hand. The potentials have no explicit long-range electrostatics. PET-MAD's energies favour large dipoles more than r²SCAN's do, so it probably exaggerates differences between layers. The slab's free faces can set its gap. The melt's height is fixed by an assumed volume for each oxide, which the added thickness mostly repeats.", "note": "This is one small glass. Its step scatters from glass to glass by 0.6 to 1.2 V, depending on the layer, so only the mean of many is a prediction. A state's shares are as our DFT code divides it among the atoms, and another division would give other shares.", "caution": "Some of these results are doubtful; see the notes after them.", "zero_of_the_shifts": "The blank only adds HfO₂ to HfO₂, which should shift nothing, yet its vacuum step lies 0.26 ± 0.05 V from that of the stack with no layer, for an unknown cause. So the zero of these shifts is unsure by about that much, and those from the blank were mostly more negative than the measured ones.", "threshold_shift_of_all_cells_V": {"mean": -0.619, "standard_error": 0.078, "cells": 128, "mean_from_the_stack_with_no_layer": -0.355}, "r2SCAN": {"vacuum_step_hafnia_less_silica_eV": -0.895, "slab_gap_eV": 4.338, "highest_filled_state_shares": {"O": 0.94, "Si": 0.01, "Hf": 0.04, "Mg": 0.0, "Pm": 0.01}, "lowest_empty_state_shares": {"O": 0.39, "Si": 0.0, "Hf": 0.6, "Mg": 0.0, "Pm": 0.0}, "threshold_shift_V": -0.474, "largest_force_left_eV_per_angstrom": 0.114, "dopants": {"Mg": {"effective_coordination_number": 4.38, "oxygen_bond_angstrom": 1.991, "share_of_its_oxygens_on_Si": 0.22, "share_of_its_oxygens_on_Hf": 0.78}, "Pm": {"effective_coordination_number": 5.69, "oxygen_bond_angstrom": 2.397, "share_of_its_oxygens_on_Si": 0.48, "share_of_its_oxygens_on_Hf": 0.52}}, "Si_O_Si_bridges": 40, "oxygens_on_one_Si": 16, "O_O_bonds": 0}, "structure_from_the_learned_potentials": {"cell_angstrom": [10.5, 10.5, 29.0], "elements": "O O Si O O O O Si Si O O Si O O O Si O O Si Si Si O O Si O O O Si O O Si Si O O O O O Si Si O O O Si Si O O Si O O Si O O O O O O O O O Si O Si Si O O O O Si Si O O Si Hf O O O Hf Hf O O O Hf O Hf O Hf Hf O O Hf Hf O O O O Hf O O O O Hf Hf O Hf Hf O O O O O O O O O Hf Hf Hf Hf O O O O O Hf O O Hf O O O O Hf O O O Hf Hf O O O Hf O O O O Mg Pm O Pm Pm Pm Pm O Pm O O O O O O O Mg O", "tags": "1000101110101100011011011111001100111011010100010001010111100101000010001122121211112122222221222112121221121122111212221221111111121222112212211111111111111111111", "positions_angstrom": [[9.646, 1.403, 11.339], [0.514, 7.755, 8.119], [7.578, 5.099, 6.157], [5.448, 2.96, 7.511], [1.23, 0.844, 13.251], [6.96, 9.418, 5.94], [0.935, 8.071, 11.261], [4.509, 2.994, 13.278], [2.569, 0.582, 9.538], [1.35, 4.02, 5.573], [3.313, 2.12, 12.586], [0.034, 3.964, 6.557], [1.251, 1.54, 9.602], [6.171, 7.905, 12.308], [3.249, 5.728, 5.803], [6.077, 6.374, 8.411], [7.47, 6.648, 5.583], [8.114, 9.728, 15.134], [10.177, 1.771, 9.879], [3.808, 7.034, 6.567], [8.943, 4.547, 10.439], [9.883, 3.376, 9.821], [5.039, 7.69, 5.738], [7.114, 5.911, 18.576], [7.127, 5.142, 14.207], [7.838, 10.124, 10.724], [9.019, 4.987, 12.014], [6.022, 3.22, 10.667], [6.71, 7.757, 7.844], [0.316, 5.029, 7.749], [6.488, 0.106, 9.886], [2.684, 0.573, 12.598], [4.504, 6.445, 7.941], [2.979, 3.756, 7.644], [7.625, 1.108, 13.029], [2.833, 0.117, 11.048], [8.935, 6.877, 13.71], [4.164, 3.02, 8.468], [8.654, 5.248, 13.682], [9.421, 9.689, 12.739], [4.05, 3.232, 5.32], [1.775, 6.122, 9.848], [5.555, 2.891, 5.905], [8.603, 0.36, 12.013], [9.461, 0.794, 8.751], [3.743, 1.508, 8.877], [9.966, 0.881, 7.222], [5.468, 9.372, 10.169], [0.534, 10.145, 6.909], [2.902, 4.169, 6.053], [2.411, 9.718, 8.648], [6.078, 6.668, 10.017], [6.595, 4.036, 5.393], [6.17, 1.601, 10.483], [0.008, 2.388, 6.945], [6.983, 5.433, 17.056], [3.731, 7.576, 10.965], [5.568, 3.54, 12.173], [2.247, 6.384, 12.738], [0.559, 6.25, 8.76], [9.084, 4.483, 5.991], [5.333, 7.89, 10.926], [1.488, 8.949, 7.563], [4.766, 3.773, 9.769], [8.576, 0.774, 6.411], [6.12, 1.372, 5.73], [6.996, 5.216, 7.692], [7.029, 0.372, 6.666], [2.192, 7.062, 11.228], [2.605, 8.134, 6.677], [6.599, 0.377, 8.29], [6.583, 7.89, 6.22], [1.653, 8.792, 18.215], [2.777, 1.457, 15.582], [6.554, 5.446, 23.672], [1.635, 0.198, 21.866], [3.546, 10.16, 15.522], [2.746, 8.945, 22.148], [3.157, 4.054, 17.828], [9.412, 3.696, 21.667], [8.137, 5.418, 19.834], [6.854, 0.773, 14.85], [5.904, 0.52, 18.649], [9.767, 3.679, 19.501], [4.112, 1.948, 23.636], [4.169, 7.18, 19.582], [0.16, 0.194, 23.253], [4.165, 0.198, 21.672], [9.361, 1.947, 23.627], [2.749, 1.947, 22.156], [7.996, 5.445, 22.144], [9.359, 5.45, 23.623], [6.556, 8.941, 23.672], [0.301, 1.913, 19.564], [1.303, 1.946, 23.68], [5.411, 0.192, 23.257], [4.163, 3.695, 21.672], [2.891, 8.908, 20.0], [8.542, 3.497, 17.999], [6.882, 3.693, 21.865], [4.248, 3.788, 19.466], [5.409, 7.193, 23.25], [9.665, 4.289, 14.493], [5.41, 3.694, 23.258], [7.998, 1.945, 22.15], [7.437, 2.164, 16.125], [5.501, 9.893, 15.506], [1.632, 3.696, 21.866], [0.038, 1.9, 15.638], [5.393, 8.701, 19.415], [9.41, 7.194, 21.661], [6.882, 0.194, 21.862], [0.446, 3.877, 17.657], [7.816, 7.39, 18.356], [2.745, 6.746, 14.692], [0.157, 3.695, 23.255], [9.575, 7.273, 19.51], [2.746, 5.447, 22.15], [1.302, 5.448, 23.674], [9.414, 0.199, 21.665], [1.796, 5.526, 15.847], [4.16, 7.193, 21.666], [6.555, 1.942, 23.676], [4.266, 10.486, 19.496], [8.238, 1.953, 20.052], [2.992, 7.164, 17.968], [9.713, 0.163, 19.521], [3.379, 1.931, 19.82], [4.632, 6.656, 15.16], [3.008, 5.426, 20.02], [5.595, 5.753, 19.254], [0.157, 7.195, 23.247], [8.355, 9.04, 20.12], [1.629, 7.196, 21.855], [4.112, 8.943, 23.622], [7.996, 8.944, 22.142], [7.282, 1.929, 18.215], [0.241, 5.504, 19.636], [6.88, 7.195, 21.855], [1.304, 8.942, 23.672], [1.602, 5.506, 17.941], [9.361, 8.946, 23.618], [4.11, 5.448, 23.628], [0.344, 7.259, 17.81], [7.405, 4.006, 10.258], [9.269, 3.326, 16.195], [1.756, 1.923, 17.639], [0.322, 8.913, 19.763], [1.377, 3.09, 14.199], [10.346, 10.179, 15.059], [6.702, 7.647, 14.575], [9.236, 7.756, 11.566], [8.407, 0.194, 18.03], [5.451, 4.27, 15.909], [5.353, 2.173, 14.387], [9.58, 5.952, 9.707], [5.677, 3.19, 18.267], [3.243, 10.211, 17.734], [3.712, 4.133, 14.115], [0.531, 10.337, 17.612], [2.183, 8.6, 15.506], [7.082, 9.287, 18.651], [3.555, 10.075, 13.501]]}, "structure_after_r2SCAN": {"cell_angstrom": [10.5, 10.5, 29.0], "elements": "O O Si O O O O Si Si O O Si O O O Si O O Si Si Si O O Si O O O Si O O Si Si O O O O O Si Si O O O Si Si O O Si O O Si O O O O O O O O O Si O Si Si O O O O Si Si O O Si Hf O O O Hf Hf O O O Hf O Hf O Hf Hf O O Hf Hf O O O O Hf O O O O Hf Hf O Hf Hf O O O O O O O O O Hf Hf Hf Hf O O O O O Hf O O Hf O O O O Hf O O O Hf Hf O O O Hf O O O O Mg Pm O Pm Pm Pm Pm O Pm O O O O O O O Mg O", "tags": "1000101110101100011011011111001100111011010100010001010111100101000010001122121211112122222221222112121221121122111212221221111111121222112212211111111111111111111", "positions_angstrom": [[9.681, 1.425, 11.294], [0.514, 7.755, 8.119], [7.578, 5.099, 6.157], [5.448, 2.96, 7.511], [1.248, 0.834, 13.174], [6.96, 9.418, 5.94], [0.984, 7.949, 11.274], [4.584, 2.843, 13.217], [2.554, 0.595, 9.495], [1.35, 4.02, 5.573], [3.353, 2.056, 12.487], [0.034, 3.964, 6.557], [1.261, 1.584, 9.527], [6.242, 7.842, 12.311], [3.249, 5.728, 5.803], [6.077, 6.374, 8.411], [7.47, 6.648, 5.583], [8.278, 9.61, 15.004], [10.195, 1.796, 9.834], [3.808, 7.034, 6.567], [8.946, 4.558, 10.341], [9.898, 3.395, 9.736], [5.039, 7.69, 5.738], [7.39, 5.825, 18.212], [7.273, 4.98, 14.042], [7.932, 10.052, 10.628], [9.088, 5.02, 11.885], [6.065, 3.171, 10.634], [6.71, 7.757, 7.844], [0.316, 5.029, 7.749], [6.542, 0.061, 9.879], [2.679, 0.527, 12.508], [4.504, 6.445, 7.941], [2.979, 3.756, 7.644], [7.675, 0.985, 12.89], [2.772, 0.071, 10.973], [9.006, 6.811, 13.641], [4.164, 3.02, 8.468], [8.788, 5.176, 13.546], [9.556, 9.633, 12.622], [4.05, 3.232, 5.32], [1.803, 6.074, 9.804], [5.555, 2.891, 5.905], [8.71, 0.278, 11.905], [9.461, 0.794, 8.751], [3.743, 1.508, 8.877], [9.966, 0.881, 7.222], [5.524, 9.338, 10.191], [0.534, 10.145, 6.909], [2.902, 4.169, 6.053], [2.411, 9.718, 8.648], [6.111, 6.635, 10.012], [6.595, 4.036, 5.393], [6.222, 1.556, 10.462], [0.008, 2.388, 6.945], [7.228, 5.39, 16.686], [3.785, 7.546, 10.919], [5.646, 3.449, 12.154], [2.395, 6.258, 12.662], [0.559, 6.25, 8.76], [9.084, 4.483, 5.991], [5.39, 7.853, 10.937], [1.488, 8.949, 7.563], [4.788, 3.746, 9.773], [8.576, 0.774, 6.411], [6.12, 1.372, 5.73], [6.996, 5.216, 7.692], [7.029, 0.372, 6.666], [2.268, 6.982, 11.191], [2.605, 8.134, 6.677], [6.599, 0.377, 8.29], [6.583, 7.89, 6.22], [1.926, 8.664, 17.818], [2.878, 1.363, 15.362], [6.839, 5.34, 23.298], [1.92, 0.092, 21.492], [3.714, 10.085, 15.299], [3.031, 8.839, 21.774], [3.464, 3.909, 17.442], [9.697, 3.59, 21.294], [8.407, 5.341, 19.474], [6.988, 0.586, 14.686], [6.151, 0.438, 18.22], [10.055, 3.561, 19.167], [4.396, 1.842, 23.262], [4.459, 7.087, 19.212], [0.444, 0.089, 22.879], [4.45, 0.093, 21.298], [9.645, 1.842, 23.254], [3.034, 1.842, 21.783], [8.281, 5.339, 21.77], [9.644, 5.345, 23.25], [6.84, 8.835, 23.299], [0.573, 1.769, 19.269], [1.588, 1.84, 23.306], [5.695, 0.086, 22.883], [4.447, 3.589, 21.299], [3.184, 8.79, 19.629], [8.795, 3.448, 17.685], [7.166, 3.588, 21.491], [4.518, 3.68, 19.09], [5.694, 7.087, 22.876], [9.89, 4.229, 14.246], [5.695, 3.588, 22.884], [8.282, 1.839, 21.776], [7.623, 2.087, 15.824], [5.642, 9.635, 15.231], [1.917, 3.59, 21.493], [0.209, 1.874, 15.526], [5.673, 8.603, 18.983], [9.694, 7.089, 21.287], [7.167, 0.088, 21.489], [0.784, 3.725, 17.469], [8.097, 7.299, 17.986], [2.961, 6.62, 14.583], [0.442, 3.59, 22.882], [9.851, 7.166, 19.147], [3.031, 5.342, 21.776], [1.586, 5.342, 23.3], [9.698, 0.094, 21.291], [1.945, 5.367, 15.609], [4.445, 7.087, 21.292], [6.839, 1.836, 23.302], [4.553, 10.378, 19.14], [8.509, 1.857, 19.7], [3.28, 7.038, 17.602], [9.995, 0.038, 19.155], [3.641, 1.828, 19.44], [4.848, 6.446, 15.03], [3.268, 5.316, 19.629], [5.879, 5.66, 18.901], [0.442, 7.089, 22.874], [8.621, 8.95, 19.74], [1.914, 7.09, 21.482], [4.397, 8.838, 23.249], [8.281, 8.839, 21.768], [7.558, 1.847, 17.893], [0.505, 5.408, 19.355], [7.165, 7.089, 21.481], [1.588, 8.837, 23.299], [1.887, 5.374, 17.709], [9.646, 8.84, 23.244], [4.395, 5.342, 23.254], [0.625, 7.109, 17.487], [7.423, 3.986, 10.198], [9.386, 3.252, 15.872], [2.009, 1.804, 17.421], [0.607, 8.797, 19.39], [1.572, 3.037, 14.141], [10.488, 10.235, 14.958], [6.837, 7.486, 14.498], [9.329, 7.682, 11.578], [8.69, 0.125, 17.661], [5.693, 4.13, 15.672], [5.402, 1.954, 14.294], [9.566, 5.992, 9.646], [5.972, 3.129, 17.92], [3.472, 10.164, 17.443], [3.838, 3.993, 14.073], [0.793, 10.239, 17.27], [2.372, 8.507, 15.413], [7.371, 9.2, 18.239], [3.558, 9.964, 13.316]]}, "notes_on_the_results": {"known_limit": "Where our DFT code holds a lanthanide's 4f shell in the core, it uses pslibrary's PAW files with an added f projector. That projector was set by agreement with VASP, so a repeat in VASP isn't wholly independent. "}, "run_times": ["melt and quench of 2 cells with the learned potential PET-MAD, 64 runs (163 atoms): 2,687 to 6,973 s each on 4 vCPUs (AMD EPYC, Intel Xeon).", "r²SCAN relaxation in our DFT code, 128 runs (163 atoms): 160 to 1,145 s each on 16 vCPUs (AMD EPYC, Intel Xeon).", "HSE06 single point in our DFT code, 4 runs (163 atoms): 549 to 961 s each on 16 vCPUs (AMD EPYC, Intel Xeon)."]}